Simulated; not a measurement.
{"subject": "A step of wet etching: the Si–Si bond of Si(SiH₃)F₂–SiH₃, attacked in water by NH₃, with 3 further water molecules", "context": "The cluster is a free molecule that stands for one site of silicon, with no lattice to hold it. The etchant is met in ammonia and the SC-1 clean. Clusters and etchants are crossed systematically, so this needn't be a workable etch, and one step's rate isn't a film's etch rate.", "cluster_smiles": "F[Si:1](F)([SiH3])[SiH3:2]", "etchant_smiles": "[NH3:3]", "numbered_atoms": "1 is the centre, 2 leaves it, and 3 or an atom like it attacks. Protons on N, O, S and halogens are free to move, so the names are of the starting forms.", "total_charge": 0, "method": {"search": "A learned potential (OrbMol-v2), with a correction for the solvent that we fitted to DFT, searched at random for the complexes, intermediates and saddles, with protons passing directly or by way of the other molecules. It kept only paths on which the named etchant breaks the named bond, though a water may bind the centre too, and which leave the cluster's other bonds whole. So an attack by another of the molecules, on another bond or on a capping group may be faster. Most of that search ran on a quicker network that we taught to copy the potential, which then refined the lowest. All structures are closed shells, so no path by way of radicals, or of the solid's own electrons and holes, was searched.", "structures_and_vibrations": "B3LYP-D4 in PySCF, in a C-PCM continuum of water with SMD's radii (but at least 2 Å for metals), then converged the lowest candidates, followed each saddle downhill to both its ends by relaxations in short steps, and gave the vibrations, by differences of its forces. Its basis is def2-SVP on H to F, and def2-TZVP on heavier atoms without the main groups' f functions, with diffuse functions on N, chalcogens and halogens. Every structure, vibration and energy here is from DFT or beyond. ", "energies": "Final energies are single points by PySCF, in the def2-TZVPD basis with density fitting, in SMD's continuum of water at 25 °C, with SMD18's radii for Br and I and at least 2 Å for each metal. Elements past Kr have def2's scalar-relativistic core potentials, and there is no other relativity, no spin–orbit coupling and no counterpoise correction. The second continuum is C-PCM, with 1.2 times the van der Waals radii (1.32 Å for H, and at least 2.4 Å for metals) and no surface tensions. The values in a vacuum are on the same structures. There most ions with two or more negative charges don't bind their last electrons, which only the basis holds in. CCSD(T) is a composite estimate of its basis limit in a vacuum, with ωB97M-V's solvation energy added: Hartree–Fock in quadruple zeta, MP2's correlation extrapolated from triple and quadruple zeta (both by PySCF), and Psi4's DLPNO-CCSD(T) less its local MP2 in triple zeta, with its normal cut-offs, but for a tight one on pairs and looser ones on triples. The bases are jun-cc-pV(n+d)Z for H, B to F and Al to Cl, cc-pwCVnZ for the d block, and aug-cc-pwCVnZ less its highest diffuse shell for the heavier p block, with core potentials from Cu on. The d block's outer cores and the heavier p block's d shells are correlated, and other cores are frozen. On 14 small reactions of ours, the local approximation was 0.014 eV (0.6% of their mean size) from canonical CCSD(T) on average, and at most 0.04 eV (3%), and bound every complex a little too weakly.", "charges_and_bond_orders": "Charges, Wiberg's bond orders (both in intrinsic atomic orbitals) and frontier levels are ωB97M-V's in SMD. Atoms are numbered by their lines in that point's own structure, and angles are in degrees.", "free_energies": "A free energy adds to each method's energy the zero-point and thermal terms of a rigid rotor and harmonic oscillator, with Grimme's free-rotor entropy for soft modes, at 1 mol/L. Each state is the lowest arrangement that was found for it, with no symmetry number or entropy of conformers, so values are for one bond. Changes of conformer and of hydrogen bonds, the moves of protons away from an intermediate's centre or within the reactants' and products' complexes, and a metal's uptake of water are all taken to be fast.", "barriers_and_rates": "The barrier is the largest rise in free energy along the path, from the separate reactants, their complex, or any intermediate that is reached before that rise's top. B3LYP-D4, with estimated thermal terms, judges which minima off the path are so reached. But where such a minimum seemed deep enough to raise the barrier, and its way in lay within about 30 kJ/mol of that top, ωB97M-V at 25 °C settles it for all methods. Every method's barrier is along the path that is lowest by ωB97M-V, which needn't be its own lowest. Rates are Eyring's, with no tunnelling or recrossing. The continuum is that of pure water at 25 °C at every temperature, which is a rough stand-in for a hot or concentrated bath, and its own entropy is counted in the energy. Bringing molecules together costs a gas's entropy here, so a barrier from the separate reactants probably grows too fast with temperature, by roughly 15 kJ/mol in 100 K, and these rates give no reliable activation energy."}, "known_errors": "These calculations missed their check against measurements, in every method. On 31 measured rates of molecules in water, ωB97M-V's barriers are 13 kJ/mol (17%) off on average, which is over a hundredfold in rate. It orders 49 of 53 clearly different pairs of molecules' rates rightly, but its differences are about as far off as the measured ones are large. Against 19 etch rates of Si, Ge and their compounds, each taken as one site's barrier, it's 27 kJ/mol (30%) off, and orders only 16 of 21 clear pairs rightly, so it doesn't predict selectivities. Its 22 activation energies are 30 kJ/mol (51%) too low on average. No molecule tested an oxidation, fluoride's attack on Si, or any bond of Si or Ge but Si–O, and nothing tested HfO₂, ZrO₂, a low-k film or any III–V compound but AlN. For Si–Si and Si–H bonds, ωB97M-V's barriers are 4 kJ/mol (5%) off on average against five etch rates of silicon, in baths with no oxidant. In our own tests, three new searches in place of the one, with an earlier and less thorough way of following them up, moved 102 barriers by 4 kJ/mol (6%) on average, 13 of them by over 10, and by at most 26. Converging and vibrating the structures again in a triple-zeta basis on every atom moved 21 smaller cases' barriers by 1.2 kJ/mol (1.4%) on average, and by at most 4. The forces leave out the grid's response. Adding it, on a finer grid, moved 34 structures' free energies by 0.3 kJ/mol on average (0.4% of a typical barrier), and by at most 3.", "separate_reactants": {"about": "The zero of every level is the cluster alone at 1 mol/L, and the etchant together with its waters at 1 mol/L, each in the continuum.", "cluster": {"centre": "Si2", "centre's_charge": 1.17, "centre's_neighbours": [{"atoms": "Si2–Si5", "group": "SiH₃, which leaves", "length_ang": 2.356, "bond_order": 0.94, "charge": 0.35}, {"atoms": "Si2–F1", "group": "F", "length_ang": 1.63, "bond_order": 0.62, "charge": -0.58, "hydrogen_bonds_accepted": 0, "angle_from_the_leaving_atom": 108}, {"atoms": "Si2–F3", "group": "F", "length_ang": 1.63, "bond_order": 0.62, "charge": -0.58, "hydrogen_bonds_accepted": 0, "angle_from_the_leaving_atom": 108}, {"atoms": "Si2–Si4", "group": "SiH₃", "length_ang": 2.356, "bond_order": 0.94, "charge": 0.35, "angle_from_the_leaving_atom": 120}], "highest_filled_eV": -9.652, "lowest_empty_eV": 0.825}, "etchant_with_its_waters": {"molecules": "NH₃ + 3 H₂O", "highest_filled_eV": -10.594, "imaginary_modes_counted_as_real_per_cm": ["14i"]}}, "mechanism": "associative: the centre takes a new group, and the bond breaks afterwards", "lowest_path_found": [{"point": "the reactants' complex", "molecules": "Si₃H₆F₂ + NH₃ + 3 H₂O", "free_energy_at_25_C_kJ_per_mol": {"ωB97M-V": 23.4, "PBE0-D3(BJ)": 29.1, "r²SCAN-D4": 24.6, "LC-ωPBE-D3(BJ)": 26.7, "CCSD(T)": 30.4, "ωB97M-V in C-PCM": 23.2}, "energy_without_thermal_terms_by_ωB97M-V_kJ_per_mol": -35.0, "centre": "Si2", "centre's_charge": 1.14, "centre's_neighbours": [{"atoms": "Si2–Si5", "group": "SiH₃, which leaves", "length_ang": 2.35, "bond_order": 0.94, "charge": 0.37}, {"atoms": "Si2–F1", "group": "F", "length_ang": 1.651, "bond_order": 0.58, "charge": -0.6, "hydrogen_bonds_accepted": 0, "angle_from_the_leaving_atom": 105}, {"atoms": "Si2–F3", "group": "F", "length_ang": 1.631, "bond_order": 0.62, "charge": -0.59, "hydrogen_bonds_accepted": 0, "angle_from_the_leaving_atom": 111}, {"atoms": "Si2–Si4", "group": "SiH₃", "length_ang": 2.351, "bond_order": 0.94, "charge": 0.34, "angle_from_the_leaving_atom": 121}], "imaginary_modes_counted_as_real_per_cm": ["28i"]}, {"point": "saddle 1", "what": "Between the two ends of its descents, Si2–N6 forms and Si2–O9 forms.", "unstable_mode_per_cm": "123i", "that_mode_mostly_changes": ["Si2–N6"], "free_energy_at_25_C_kJ_per_mol": {"ωB97M-V": 60.6, "PBE0-D3(BJ)": 69.3, "r²SCAN-D4": 62.5, "LC-ωPBE-D3(BJ)": 67.2, "CCSD(T)": 74.0, "ωB97M-V in C-PCM": 63.8}, "energy_without_thermal_terms_by_ωB97M-V_kJ_per_mol": -5.2, "centre": "Si2", "centre's_charge": 1.15, "centre's_neighbours": [{"atoms": "Si2–Si5", "group": "SiH₃, which leaves", "length_ang": 2.366, "bond_order": 0.9, "charge": 0.29}, {"atoms": "Si2–F1", "group": "F", "length_ang": 1.667, "bond_order": 0.55, "charge": -0.58, "hydrogen_bonds_accepted": 1, "angle_from_the_leaving_atom": 103}, {"atoms": "Si2–F3", "group": "F", "length_ang": 1.686, "bond_order": 0.53, "charge": -0.63, "hydrogen_bonds_accepted": 0, "angle_from_the_leaving_atom": 99}, {"atoms": "Si2–Si4", "group": "SiH₃", "length_ang": 2.346, "bond_order": 0.93, "charge": 0.34, "angle_from_the_leaving_atom": 110}, {"atoms": "Si2–N6", "group": "NH₃", "length_ang": 2.641, "bond_order": 0.14, "charge": -0.82, "hydrogen_bonds_accepted": 0, "angle_from_the_leaving_atom": 174}, {"atoms": "Si2–O9", "group": "OH₂", "length_ang": 2.15, "bond_order": 0.28, "charge": -0.73, "hydrogen_bonds_accepted": 0, "angle_from_the_leaving_atom": 91}]}, {"point": "intermediate 1", "what": "an adduct", "molecules": "Si₃H₁₁NOF₂ + 2 H₂O", "free_energy_at_25_C_kJ_per_mol": {"ωB97M-V": 36.0, "PBE0-D3(BJ)": 40.5, "r²SCAN-D4": 34.4, "LC-ωPBE-D3(BJ)": 37.1, "CCSD(T)": 49.5, "ωB97M-V in C-PCM": 41.4}, "energy_without_thermal_terms_by_ωB97M-V_kJ_per_mol": -40.3, "centre": "Si2", "centre's_charge": 1.2, "centre's_neighbours": [{"atoms": "Si2–Si5", "group": "SiH₃, which leaves", "length_ang": 2.4, "bond_order": 0.85, "charge": 0.24}, {"atoms": "Si2–F1", "group": "F", "length_ang": 1.717, "bond_order": 0.48, "charge": -0.65, "hydrogen_bonds_accepted": 0, "angle_from_the_leaving_atom": 98}, {"atoms": "Si2–F3", "group": "F", "length_ang": 1.737, "bond_order": 0.45, "charge": -0.62, "hydrogen_bonds_accepted": 1, "angle_from_the_leaving_atom": 95}, {"atoms": "Si2–Si4", "group": "SiH₃", "length_ang": 2.396, "bond_order": 0.86, "charge": 0.25, "angle_from_the_leaving_atom": 95}, {"atoms": "Si2–N6", "group": "NH₃", "length_ang": 1.977, "bond_order": 0.44, "charge": -0.75, "hydrogen_bonds_accepted": 0, "angle_from_the_leaving_atom": 93}, {"atoms": "Si2–O9", "group": "OH₂", "length_ang": 2.045, "bond_order": 0.3, "charge": -0.71, "hydrogen_bonds_accepted": 0, "angle_from_the_leaving_atom": 174}]}, {"point": "saddle 2", "what": "Between the two ends of its descents, Si2–Si5 breaks.", "unstable_mode_per_cm": "115i", "that_mode_mostly_changes": ["Si2–Si5"], "free_energy_at_25_C_kJ_per_mol": {"ωB97M-V": 90.9, "PBE0-D3(BJ)": 92.5, "r²SCAN-D4": 87.0, "LC-ωPBE-D3(BJ)": 103.3, "CCSD(T)": 107.1, "ωB97M-V in C-PCM": 97.1}, "energy_without_thermal_terms_by_ωB97M-V_kJ_per_mol": 19.0, "centre": "Si2", "centre's_charge": 1.48, "centre's_neighbours": [{"atoms": "Si2–Si5", "group": "SiH₃, which leaves", "length_ang": 3.215, "bond_order": 0.22, "charge": -0.22}, {"atoms": "Si2–F1", "group": "F", "length_ang": 1.65, "bond_order": 0.56, "charge": -0.6, "hydrogen_bonds_accepted": 0, "angle_from_the_leaving_atom": 74}, {"atoms": "Si2–F3", "group": "F", "length_ang": 1.65, "bond_order": 0.56, "charge": -0.61, "hydrogen_bonds_accepted": 0, "angle_from_the_leaving_atom": 171}, {"atoms": "Si2–Si4", "group": "SiH₃", "length_ang": 2.336, "bond_order": 0.92, "charge": 0.32, "angle_from_the_leaving_atom": 75}, {"atoms": "Si2–N6", "group": "NH₃", "length_ang": 1.968, "bond_order": 0.46, "charge": -0.76, "hydrogen_bonds_accepted": 0, "angle_from_the_leaving_atom": 82}, {"atoms": "Si2–O9", "group": "OH₂", "length_ang": 1.872, "bond_order": 0.45, "charge": -0.71, "hydrogen_bonds_accepted": 0, "angle_from_the_leaving_atom": 100}]}, {"point": "intermediate 2", "what": "an intermediate with the bond broken and a new group on the centre", "molecules": "Si₂H₈NOF₂⁺ + SiH₃⁻ + 2 H₂O", "free_energy_at_25_C_kJ_per_mol": {"ωB97M-V": 82.6, "PBE0-D3(BJ)": 84.7, "r²SCAN-D4": 77.4, "LC-ωPBE-D3(BJ)": 96.4, "CCSD(T)": 96.5, "ωB97M-V in C-PCM": 88.6}, "energy_without_thermal_terms_by_ωB97M-V_kJ_per_mol": 14.0, "centre": "Si2", "centre's_charge": 1.59, "centre's_neighbours": [{"atoms": "Si2–Si5", "group": "SiH₃, which leaves", "length_ang": 5.38, "bond_order": 0, "charge": -0.27}, {"atoms": "Si2–F1", "group": "F", "length_ang": 1.632, "bond_order": 0.6, "charge": -0.59, "hydrogen_bonds_accepted": 0, "angle_from_the_leaving_atom": 113}, {"atoms": "Si2–F3", "group": "F", "length_ang": 1.632, "bond_order": 0.6, "charge": -0.59, "hydrogen_bonds_accepted": 0, "angle_from_the_leaving_atom": 105}, {"atoms": "Si2–Si4", "group": "SiH₃", "length_ang": 2.348, "bond_order": 0.91, "charge": 0.31, "angle_from_the_leaving_atom": 51}, {"atoms": "Si2–N6", "group": "NH₃", "length_ang": 1.967, "bond_order": 0.46, "charge": -0.77, "hydrogen_bonds_accepted": 0, "angle_from_the_leaving_atom": 146}, {"atoms": "Si2–O9", "group": "OH₂", "length_ang": 1.825, "bond_order": 0.47, "charge": -0.74, "hydrogen_bonds_accepted": 0, "angle_from_the_leaving_atom": 44}]}, {"point": "saddle 3", "what": "Between the two ends of its descents, H19 moves from O7 to Si5 and H24 moves from O9 to O7.", "unstable_mode_per_cm": "745i", "that_mode_mostly_changes": ["O7–H24", "O9–H24"], "free_energy_at_25_C_kJ_per_mol": {"ωB97M-V": 80.8, "PBE0-D3(BJ)": 78.8, "r²SCAN-D4": 68.5, "LC-ωPBE-D3(BJ)": 90.5, "CCSD(T)": 96.9, "ωB97M-V in C-PCM": 87.1}, "energy_without_thermal_terms_by_ωB97M-V_kJ_per_mol": 21.6, "note": "By ωB97M-V, with the thermal terms, it lies under a neighbouring minimum, and so is no barrier from that side.", "centre": "Si2", "centre's_charge": 1.6, "centre's_neighbours": [{"atoms": "Si2–Si5", "group": "SiH₃, which leaves", "length_ang": 5.344, "bond_order": 0, "charge": -0.2}, {"atoms": "Si2–F1", "group": "F", "length_ang": 1.638, "bond_order": 0.6, "charge": -0.6, "hydrogen_bonds_accepted": 0, "angle_from_the_leaving_atom": 116}, {"atoms": "Si2–F3", "group": "F", "length_ang": 1.638, "bond_order": 0.59, "charge": -0.6, "hydrogen_bonds_accepted": 0, "angle_from_the_leaving_atom": 104}, {"atoms": "Si2–Si4", "group": "SiH₃", "length_ang": 2.35, "bond_order": 0.9, "charge": 0.29, "angle_from_the_leaving_atom": 53}, {"atoms": "Si2–N6", "group": "NH₃", "length_ang": 1.995, "bond_order": 0.44, "charge": -0.77, "hydrogen_bonds_accepted": 0, "angle_from_the_leaving_atom": 146}, {"atoms": "Si2–O9", "group": "OH₂", "length_ang": 1.77, "bond_order": 0.53, "charge": -0.8, "hydrogen_bonds_accepted": 0, "angle_from_the_leaving_atom": 43}], "other_changing_bonds": [{"atoms": "Si5–H19", "length_ang": 2.106, "bond_order": 0.31}, {"atoms": "O7–H19", "length_ang": 1.071, "bond_order": 0.59}, {"atoms": "O7–H24", "length_ang": 1.215, "bond_order": 0.41}, {"atoms": "O9–H24", "length_ang": 1.204, "bond_order": 0.42}]}, {"point": "the products' complex", "molecules": "Si₂H₇NOF₂ + SiH₄ + 2 H₂O", "free_energy_at_25_C_kJ_per_mol": {"ωB97M-V": -106.9, "PBE0-D3(BJ)": -83.8, "r²SCAN-D4": -99.6, "LC-ωPBE-D3(BJ)": -97.4, "CCSD(T)": -96.0, "ωB97M-V in C-PCM": -100.9}, "energy_without_thermal_terms_by_ωB97M-V_kJ_per_mol": -173.2, "centre": "Si2", "centre's_charge": 1.58, "centre's_neighbours": [{"atoms": "Si2–Si5", "group": "SiH₄, which leaves", "length_ang": 4.157, "bond_order": 0, "charge": 0.57}, {"atoms": "Si2–F1", "group": "F", "length_ang": 1.646, "bond_order": 0.58, "charge": -0.6, "hydrogen_bonds_accepted": 0}, {"atoms": "Si2–F3", "group": "F", "length_ang": 1.733, "bond_order": 0.47, "charge": -0.62, "hydrogen_bonds_accepted": 1}, {"atoms": "Si2–Si4", "group": "SiH₃", "length_ang": 2.353, "bond_order": 0.89, "charge": 0.27}, {"atoms": "Si2–N6", "group": "NH₃", "length_ang": 2.001, "bond_order": 0.42, "charge": -0.77, "hydrogen_bonds_accepted": 0}, {"atoms": "Si2–O9", "group": "OH", "length_ang": 1.647, "bond_order": 0.76, "charge": -0.92, "hydrogen_bonds_accepted": 0}], "imaginary_modes_counted_as_real_per_cm": ["11i"]}], "barrier": {"at_25_C_kJ_per_mol": {"ωB97M-V": 107.5, "PBE0-D3(BJ)": 106.4, "r²SCAN-D4": 105.5, "LC-ωPBE-D3(BJ)": 121.1, "CCSD(T)": 109.7, "ωB97M-V in C-PCM": 110.0}, "range_over_the_methods_kJ_per_mol": 15.6, "that_range_as_percent_of_ωB97M-V's_barrier": 15, "by_ωB97M-V_it_runs": "from intermediate 3, a side well that is reached more easily than that top, to saddle 2", "its_parts_by_ωB97M-V_kJ_per_mol": {"energy_in_a_vacuum": 76.5, "the_continuum": 31.3, "zero_point_energy": -3.7, "thermal_enthalpy": -3.1, "minus_T_times_entropy": 6.6}, "the_same_rise_by_the_structures'_B3LYP-D4_kJ_per_mol": 125.6}, "rates": [{"celsius": 25, "barrier_by_ωB97M-V_kJ_per_mol": 107.5, "log10_of_the_rate_per_second_with_1_mol_per_L_of_etchant": {"ωB97M-V": -6.0, "PBE0-D3(BJ)": -5.8, "r²SCAN-D4": -5.7, "LC-ωPBE-D3(BJ)": -8.4, "CCSD(T)": -6.4, "ωB97M-V in C-PCM": -6.5}, "log10_of_the_dilute_rate_constant_from_the_separate_reactants_by_ωB97M-V_L_per_mol_s": -3.1}, {"celsius": 80, "barrier_by_ωB97M-V_kJ_per_mol": 108.3, "log10_of_the_rate_per_second_with_1_mol_per_L_of_etchant": {"ωB97M-V": -3.2, "PBE0-D3(BJ)": -3.0, "r²SCAN-D4": -2.9, "LC-ωPBE-D3(BJ)": -5.2, "CCSD(T)": -4.7, "ωB97M-V in C-PCM": -3.5}}], "other_minima": [{"point": "intermediate 3", "what": "an adduct", "molecules": "Si₃H₇OF₂⁻ + NH₄⁺ + 2 H₂O", "free_energy_at_25_C_kJ_per_mol": {"ωB97M-V": -16.6, "PBE0-D3(BJ)": -13.9, "r²SCAN-D4": -18.5, "LC-ωPBE-D3(BJ)": -17.8, "CCSD(T)": -2.6, "ωB97M-V in C-PCM": -12.9}, "energy_without_thermal_terms_by_ωB97M-V_kJ_per_mol": -88.7, "centre": "Si2", "centre's_charge": 1.18, "centre's_neighbours": [{"atoms": "Si2–Si5", "group": "SiH₃, which leaves", "length_ang": 2.358, "bond_order": 0.91, "charge": 0.29}, {"atoms": "Si2–F1", "group": "F", "length_ang": 1.84, "bond_order": 0.38, "charge": -0.64, "hydrogen_bonds_accepted": 1, "angle_from_the_leaving_atom": 87}, {"atoms": "Si2–F3", "group": "F", "length_ang": 1.732, "bond_order": 0.46, "charge": -0.66, "hydrogen_bonds_accepted": 0, "angle_from_the_leaving_atom": 94}, {"atoms": "Si2–Si4", "group": "SiH₃", "length_ang": 2.356, "bond_order": 0.91, "charge": 0.31, "angle_from_the_leaving_atom": 123}, {"atoms": "Si2–O8", "group": "OH", "length_ang": 1.702, "bond_order": 0.68, "charge": -0.87, "hydrogen_bonds_accepted": 1, "angle_from_the_leaving_atom": 118}]}], "net_reaction": {"about": "That bond's reaction with the neutral reagent, between separate molecules in the continuum with no explicit water, each at 1 mol/L but for water, which is pure. Against eight measured equilibria, ωB97M-V's net reactions are 28 kJ/mol (109%) too favourable for the four in which HF replaces a borate's OH, and 6 (47%) off on average for the rest.", "smiles": "F[Si](F)([SiH3])[SiH3] + N >> N[Si](F)(F)[SiH3] + [SiH4]", "free_energy_at_25_C_kJ_per_mol": {"ωB97M-V": -93.8, "PBE0-D3(BJ)": -76.0, "r²SCAN-D4": -85.7, "LC-ωPBE-D3(BJ)": -84.1, "CCSD(T)": -89.4, "ωB97M-V in C-PCM": -92.3}, "energy_without_thermal_terms_by_ωB97M-V_kJ_per_mol": -86.1}, "other_saddles_or_held_points": {"about": "These are the structures' own B3LYP-D4 energies, with no thermal terms, above the reactants' complex. None is on the paths above.", "list": [{"between": ["the reactants' complex", "an adduct"], "is_a_saddle": true, "energy_kJ_per_mol": 9.5, "changing_bonds_ang": ["Si–N 2.50"]}, {"between": ["the reactants' complex", "intermediate 3"], "is_a_saddle": true, "energy_kJ_per_mol": 18.0, "changing_bonds_ang": ["Si–O 1.93", "N–H 1.50", "O–H 1.21", "O–H 1.20", "O–H 1.08"]}, {"between": ["intermediate 2", "an intermediate with the bond broken and a new group on the centre"], "is_a_saddle": true, "energy_kJ_per_mol": 77.8, "changing_bonds_ang": ["O–H 1.22", "O–H 1.20"]}, {"between": ["an intermediate with the bond broken and a new group on the centre", "an adduct"], "is_a_saddle": true, "energy_kJ_per_mol": 84.9, "changing_bonds_ang": ["Si–Si 3.30", "O–H 1.06", "O–H 1.44"]}, {"between": ["the products' complex", "intermediate 1"], "is_a_saddle": true, "energy_kJ_per_mol": 85.0, "changing_bonds_ang": ["Si–Si 3.29", "O–H 1.48", "O–H 1.05"]}, {"between": ["intermediate 1", "an intermediate with the bond broken and a new group on the centre"], "is_a_saddle": false, "energy_kJ_per_mol": 90.4, "changing_bonds_ang": ["Si–Si 3.82"]}]}, "starts_in_the_search": 7957, "series": ["Si–SiH₃, with F or SiH₃ on the centre, in which what changes is the number of SiH₃ groups on the centre", "Si(SiH₃)–SiH₃, with H or F on the centre, in which what changes is the number of F groups on the centre", "Si(SiH₃)–SiH₃, with OH or F on the centre, in which what changes is the number of F groups on the centre", "MF₂ with two M′H₃ groups, one of which leaves, in which what changes is the elements M and M′", "Si(SiH₃)F₂–SiH₃ with each etchant"], "structures_ang": {"the separate cluster": ["F 0.910 0.989 1.767", "Si 0.670 0.075 0.439", "F 2.112 -0.649 0.212", "Si 0.292 1.518 -1.384", "Si -0.909 -1.588 0.980", "H 1.452 2.432 -1.536", "H -0.944 2.298 -1.127", "H 0.124 0.700 -2.611", "H -2.196 -0.929 1.316", "H -0.420 -2.374 2.141", "H -1.090 -2.474 -0.197"], "the reactants' complex": ["F 2.357 1.041 0.687", "Si 0.708 1.041 0.773", "F 0.366 1.248 -0.809", "Si 0.150 -1.105 1.553", "Si 0.146 2.961 2.006", "N 2.233 -1.620 -1.484", "O -2.555 -0.435 -1.395", "O -1.904 1.101 0.737", "O -0.308 -1.461 -2.532", "H 1.380 -1.909 1.786", "H -0.564 -0.954 2.847", "H -0.720 -1.825 0.595", "H -0.762 2.587 3.118", "H 1.366 3.588 2.583", "H -0.527 3.950 1.127", "H 2.655 -0.739 -1.181", "H 2.815 -1.966 -2.251", "H 2.355 -2.282 -0.713", "H -1.723 -0.803 -1.792", "H -2.968 0.079 -2.106", "H -2.446 0.814 1.486", "H -2.193 0.544 -0.034", "H -0.467 -2.345 -2.895", "H 0.604 -1.512 -2.105"], "saddle 1": ["F 0.835 0.221 1.075", "Si 0.183 0.868 -0.317", "F 1.206 2.208 -0.271", "Si -1.682 1.981 -1.205", "Si 1.273 -0.360 -2.021", "N -1.004 2.016 1.744", "O 2.408 -2.056 1.471", "O -0.015 -3.064 0.663", "O -1.168 -0.765 0.040", "H -2.968 1.553 -0.591", "H -1.545 3.451 -1.023", "H -1.808 1.734 -2.675", "H 2.463 -1.121 -1.539", "H 1.756 0.554 -3.098", "H 0.364 -1.344 -2.673", "H -1.626 2.826 1.702", "H -1.509 1.279 2.239", "H -0.211 2.280 2.331", "H 3.078 -2.158 0.777", "H 2.058 -1.153 1.347", "H -0.438 -3.513 1.410", "H 0.889 -2.818 0.982", "H -1.795 -0.981 -0.669", "H -0.744 -1.640 0.301"], "intermediate 1": ["F -1.623 1.730 -0.643", "Si -0.606 0.346 -0.610", "F 0.104 -1.204 -0.278", "Si 1.260 1.608 0.206", "Si 0.087 0.390 -2.908", "N -2.243 -0.684 -1.024", "O 1.936 -2.153 1.492", "O 0.350 -0.672 3.150", "O -1.316 0.159 1.298", "H 1.631 2.678 -0.775", "H 1.041 2.325 1.502", "H 2.511 0.809 0.398", "H -0.133 1.714 -3.569", "H -0.555 -0.618 -3.813", "H 1.558 0.135 -3.017", "H -2.797 -0.884 -0.186", "H -2.025 -1.587 -1.456", "H -2.856 -0.179 -1.671", "H 1.384 -1.839 0.745", "H 2.812 -1.770 1.333", "H 0.844 0.066 3.539", "H 1.023 -1.206 2.657", "H -1.718 0.983 1.618", "H -0.670 -0.147 2.014"], "saddle 2": ["F 0.162 -1.670 0.123", "Si 0.691 -0.250 -0.532", "F 2.297 -0.568 -0.735", "Si 0.208 1.919 -1.252", "Si -2.516 -0.041 -0.463", "N 0.336 -1.065 -2.288", "O -1.085 1.188 2.385", "O 2.472 -1.228 2.723", "O 1.080 0.364 1.193", "H 1.425 2.606 -1.800", "H -0.301 2.756 -0.140", "H -0.790 1.881 -2.353", "H -3.354 -1.048 0.310", "H -3.599 0.973 -0.790", "H -2.491 -0.765 -1.801", "H 0.656 -2.040 -2.318", "H -0.670 -1.078 -2.501", "H 0.802 -0.581 -3.063", "H -1.596 0.902 1.586", "H -1.377 0.589 3.092", "H 3.426 -1.111 2.588", "H 2.306 -2.162 2.515", "H 1.620 -0.262 1.778", "H 0.296 0.693 1.743"], "intermediate 2": ["F 1.766 2.281 -0.027", "Si 0.571 1.590 -0.897", "F 0.832 1.242 -2.470", "Si -1.506 1.119 0.092", "Si -1.192 -2.997 1.294", "N 0.104 3.404 -1.498", "O 0.281 -2.120 -1.516", "O 1.603 -0.675 1.992", "O 1.297 -0.035 -0.494", "H -2.376 2.322 0.137", "H -2.170 0.063 -0.711", "H -1.278 0.616 1.468", "H -0.481 -2.320 2.477", "H -1.314 -4.367 1.958", "H -2.587 -2.491 1.649", "H -0.698 3.412 -2.140", "H -0.137 4.028 -0.718", "H 0.881 3.853 -1.999", "H -0.206 -2.496 -0.703", "H 0.945 -2.790 -1.745", "H 2.415 -1.180 2.156", "H 0.872 -1.305 2.167", "H 1.458 -0.270 0.485", "H 0.919 -0.886 -0.956"], "saddle 3": ["F 1.803 2.318 0.022", "Si 0.609 1.576 -0.821", "F 0.814 1.304 -2.423", "Si -1.451 1.095 0.202", "Si -1.044 -3.126 1.106", "N 0.078 3.417 -1.373", "O 0.487 -2.061 -1.458", "O 1.634 -0.722 2.048", "O 1.324 -0.010 -0.492", "H -2.326 2.290 0.326", "H -2.149 0.074 -0.622", "H -1.208 0.527 1.552", "H -0.460 -2.504 2.377", "H -1.099 -4.562 1.604", "H -2.494 -2.745 1.356", "H -0.740 3.422 -1.994", "H -0.156 4.016 -0.573", "H 0.830 3.895 -1.883", "H -0.067 -2.489 -0.648", "H -0.166 -1.871 -2.154", "H 2.456 -1.208 2.224", "H 0.923 -1.381 2.174", "H 1.496 -0.244 0.467", "H 0.906 -1.009 -1.017"], "the products' complex": ["F 2.534 1.292 1.437", "Si 1.280 0.703 0.548", "F 0.154 1.370 1.684", "Si 0.351 2.080 -1.117", "Si -1.145 -1.780 -1.740", "N 2.685 -0.021 -0.680", "O -1.322 -1.600 2.283", "O -2.552 0.812 1.707", "O 0.862 -0.866 0.824", "H 0.547 3.509 -0.743", "H 0.944 1.878 -2.466", "H -1.113 1.838 -1.215", "H -0.651 -3.003 -1.063", "H -1.997 -2.173 -2.891", "H 0.002 -0.986 -2.244", "H 3.299 -0.682 -0.192", "H 2.274 -0.531 -1.469", "H 3.290 0.705 -1.076", "H 0.086 -1.065 1.406", "H -1.173 -1.637 3.240", "H -2.870 0.759 0.792", "H -1.644 1.170 1.632", "H -1.949 -0.965 -0.800", "H -1.892 -0.807 2.143"], "intermediate 3": ["F 0.359 -1.486 -0.958", "Si 1.510 -0.242 -0.241", "F 2.585 0.916 0.467", "Si 3.236 -1.601 -1.092", "Si 0.399 1.369 -1.556", "N -2.811 0.877 0.917", "O -0.500 1.519 2.382", "O 0.884 -0.587 1.303", "O -2.259 -1.566 -0.353", "H 4.615 -1.115 -0.796", "H 3.137 -2.987 -0.548", "H 3.132 -1.722 -2.575", "H 0.786 1.222 -2.991", "H 0.696 2.780 -1.177", "H -1.083 1.207 -1.508", "H -3.011 1.573 0.190", "H -1.302 -1.576 -0.587", "H -2.621 -0.051 0.464", "H 0.078 0.790 2.048", "H -2.390 -2.345 0.208", "H 0.218 -1.292 1.299", "H -0.064 2.337 2.098", "H -3.623 0.802 1.538", "H -1.970 1.179 1.468"]}, "run_times": ["search by a learned potential (OrbMol-v2) plus a model of solvation (24 atoms): 984 s on 32 vCPUs (AMD EPYC).", "convergence of saddles, with the descents to their ends, by B3LYP-D4 in C-PCM water, in PySCF, 10 runs (24 atoms): 126 to 1,193 s each on 8 vCPUs (AMD EPYC).", "relaxation of the lowest candidates by B3LYP-D4 in C-PCM water, in PySCF, 5 runs (24 atoms): 245 to 334 s each on 8 vCPUs (AMD EPYC, Intel Xeon).", "vibrations by B3LYP-D4 in C-PCM water, in PySCF, 8 runs (24 atoms): 451 to 648 s each on 16 vCPUs (AMD EPYC, Intel Xeon).", "def2-TZVPD single points in PySCF, in four functionals in SMD water, and in ωB97M-V also in C-PCM and a vacuum, 17 runs (4 to 24 atoms): 14 to 727 s each on 4 vCPUs (AMD EPYC, Intel Xeon).", "search by a learned potential (OrbMol-v2) plus a model of solvation, 2 runs (11 to 13 atoms): 17 to 248 s each on 16 vCPUs (AMD EPYC).", "relaxation of the lowest candidates by B3LYP-D4 in C-PCM water, in PySCF, 5 runs (4 to 13 atoms): 15 to 99 s each on 4 vCPUs (AMD EPYC, Intel Xeon).", "vibrations by B3LYP-D4 in C-PCM water, in PySCF, 5 runs (4 to 13 atoms): 12 to 175 s each on 4 vCPUs (AMD EPYC).", "search by a learned potential (OrbMol-v2) plus a model of solvation, 3 runs (4 to 10 atoms): 14 to 58 s each on 4 vCPUs (AMD EPYC)."]}